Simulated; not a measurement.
{"formula": "FeAsO4", "space_group": "Pmn2_1", "property": "refractive index and optical absorption", "method": {"name": "r²SCAN+U by independent particles, moved to HSE06's gap, without excitons, local fields, phonons or spin–orbit coupling", "program": "dft", "known_error": "We have no test on magnets, and in our tests on 54 other crystals with direct gaps over 1.2 eV, it missed the refractive index measured below the gap by 3% on average."}, "notes": ["In a magnet one shift for all transitions is crude, and those within an ion's own shell, which colour many such crystals, are missing.", "The onsets share the error of HSE06's gap. In our tests on 44 magnetic insulators of 3d metals, HSE06 missed the measured gap, mostly an edge of absorption, by 0.7 eV on average, and was usually too wide.", "The remaining notes are on the crystal's structure and ground state.", "In our tests on oxides, the gap in r²SCAN with a U missed measured ones by 0.5 eV on average, and was about as often too wide as too narrow.", "r²SCAN+U can choose the wrong magnetic order, or give one to a crystal that really has none."], "caution": "The crystal's structure or ground state is in some doubt; see the notes after the results.", "values": {"refractive_index_at_long_wavelengths": 2.03, "electronic_permittivity": 4.12, "refractive_index_at_589_nm": 2.1, "refractive_index_at_589_nm_by_polarisation": {"along a": 2.05, "along b": 2.13, "along c": 2.13}, "birefringence_at_long_wavelengths": 0.08, "birefringence_at_589_nm": 0.086, "abbe_number": 18, "onset_of_direct_absorption_at_1_per_μm_eV": 3.81, "onset_above_band_gap_eV": 0.12, "onset_of_direct_absorption_at_10_per_μm_eV": 4.0, "direct_absorption_at_589_nm_per_μm": 0, "efficiency_of_an_ideal_solar_cell_0.5_μm_thick_by_direct_absorption_percent": 0.3}, "structure": {"cell": {"a": 5.799, "b": 4.896, "c": 4.697}, "sites": [["Fe", "2a", 0, 0.0486, 0], ["As", "2a", 0, 0.6416, 0.434], ["O", "2a", 0, 0.3301, 0.2977], ["O", "2a", 0, 0.6891, 0.7845], ["O", "4b", 0.2222, 0.8299, 0.2867]], "relaxed_in": "r²SCAN+U (U = 2.5 eV on Fe)", "starting_structure": "a calculated one from the Alexandria database"}, "ground_state": {"method": "r²SCAN+U", "program": "dft", "energy_above_hull_meV_per_atom": 51, "magnetic_order": "antiferromagnetic"}, "notes_on_the_results": {"notes": ["Every transition is moved up by 1.12 eV, which makes the least direct gap 3.69 eV, as in HSE06. That is also its band gap.", "The transition across r²SCAN+U's least direct gap is forbidden or nearly so: its Kane energy 2|p|²/m is under 0.01 eV. The first transition at that point whose mean Kane energy is 1 eV or more lies 1.92 eV higher.", "Some polarisation reaches 1 per μm at 3.77 eV, and at 3.88 eV all of them do, a spread of 0.11 eV. By axis, it is first reached at 3.77 eV along a, 3.88 eV along b and 3.83 eV along c.", "Up to 11 eV, the mean ε₂, smoothed by 0.1 eV, has 5 peaks, of which the lowest in energy and the most prominent are 3.8 at 4.3 eV, 4.2 at 5.0 eV, 3.2 at 5.7 eV and 2.6 at 7.7 eV.", "The remaining notes are on the crystal's structure and ground state.", "The crystal lies 51 meV per atom above another structure of this formula, one from our own calculations in space group Pbcn.", "Another structure of this formula, a measured one (COD 1544550) in space group P2_1/c, lies 49 meV per atom below the crystal."]}, "run_times": {"this_property": ["HSE06 single point with band energies (24 atoms, 32 k-points, bands at 2 k-points, spin-polarised): 1.7 min on 16 vCPUs (Intel Xeon).", "r²SCAN+U single point with independent-particle optics (24 atoms, 144 k-points, 72-point k-mesh for the optics, 193 bands, k·p interpolation between the k-points, spin-polarised): 98 s on 16 vCPUs (Intel Xeon).", "r²SCAN+U single point with independent-particle optics (24 atoms, 144 k-points, 1 k-point for the optics, 56 empty bands, spin-polarised): 54 s on 16 vCPUs (Intel Xeon).", "Together these used 68 vCPU-minutes."]}}